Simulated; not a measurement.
{"formula": "C8H10Br2MnN4O2", "space_group": "C2/c", "property": "electronic permittivity and Born charges", "method": {"name": "HSE06 perturbation theory, with the ions held, on the structure from r²SCAN+rVV10, in its magnetic order", "program": "dft", "known_error": "In our tests of HSE06 on 15 magnetic insulators, beside four in which it gave no value or didn't finish, the electronic permittivity was typically 6% from the measured one, and no crystal's mean error was much over 10%, except in two compounds of Eu, whose values were 20 and 51% too high, but no tested crystal was molecular or hydrogen-bonded or was made of layers or chains."}, "notes": ["The indices and the reflectance, at normal incidence, hold well below the gap and above the vibrations, and the polarisability is by Clausius and Mossotti's relation. A single permittivity is a mean over directions, and the single index and the reflectance follow from the mean electronic permittivity. The principal indices are listed lowest first, and the birefringence is their spread.", "Tensors have x along a and y in the plane of a and b, and a Born tensor is that of the atom at its site's listed position, with a row for each direction of the field. An element's sites are numbered in the structure's order.", "The structure's stability wasn't tested in HSE06.", "The remaining notes are on the crystal's structure and ground state.", "Without a U, the gap in r²SCAN+rVV10 of a compound with moments on an open d shell can be several times too narrow.", "r²SCAN+rVV10 can choose the wrong magnetic order, or give one to a crystal that really has none."], "caution": "Some of these results are doubtful; see the notes after them.", "structure": {"cell": {"a": 17.732, "b": 8.111, "c": 10.029, "beta": 123.63}, "sites": [["Mn", "4e", 0, 0.2083, 0.25], ["C", "8f", 0.044, 0.0356, 0.0242], ["C", "8f", 0.1607, 0.209, 0.1869], ["C", "8f", 0.1618, 0.0445, 0.9936], ["C", "8f", 0.2051, 0.1594, 0.1155], ["O", "8f", 0.0779, 0.2575, 0.7104], ["N", "8f", 0.0807, 0.0167, 0.4469], ["N", "8f", 0.0805, 0.146, 0.143], ["H", "8f", 0.0742, 0.3382, 0.7781], ["H", "8f", 0.0806, 0.3246, 0.6327], ["H", "8f", 0.1892, 0.2994, 0.2826], ["H", "8f", 0.1924, -0.0006, 0.9324], ["H", "8f", 0.2286, 0.2924, 0.8453], ["Br", "8f", 0.1172, 0.4244, 0.4526]], "relaxed_in": "r²SCAN+rVV10", "starting_structure": "a measured one from the Crystallography Open Database"}, "values": {"electronic_permittivity": 3.04, "refractive_index": 1.74, "principal_refractive_indices": [1.696, 1.711, 1.818], "birefringence": 0.121, "reflectance_below_the_gap": 0.073, "electronic_polarisability_Å3_per_formula_unit": 29.0, "electronic_permittivity_tensor": [[3.3, 0, 0.03], [0, 2.88, 0], [0.03, 0, 2.93]], "born_charges_e": [{"site": "Mn", "mean": 2.28, "tensor": [[1.93, 0, -0.06], [0, 2.41, 0], [-0.1, 0, 2.52]]}, {"site": "C1", "mean": 0.72, "tensor": [[0.92, 0.09, 0.07], [0.18, 0.61, 0.06], [0.09, 0.1, 0.64]]}, {"site": "C2", "mean": 0.47, "tensor": [[0.58, 0.26, 0.2], [-0.19, 0.43, 0.19], [-0.29, 0.15, 0.4]]}, {"site": "C3", "mean": 0.47, "tensor": [[0.57, -0.13, -0.36], [0.28, 0.37, 0.19], [0.14, 0.25, 0.47]]}, {"site": "C4", "mean": -0.37, "tensor": [[-0.32, 0.21, 0.26], [0.18, -0.32, -0.32], [0.23, -0.33, -0.47]]}, {"site": "O", "mean": -1.09, "tensor": [[-1.15, -0.11, 0.14], [0.04, -0.89, -0.24], [0.16, -0.07, -1.24]]}, {"site": "N1", "mean": -0.85, "tensor": [[-1.17, -0.02, 0.18], [0.25, -0.71, 0.25], [-0.16, 0.32, -0.68]]}, {"site": "N2", "mean": -0.87, "tensor": [[-1.14, -0.25, -0.15], [0.01, -0.69, -0.31], [0.16, -0.31, -0.77]]}, {"site": "H1", "mean": 0.48, "tensor": [[0.37, -0.07, -0.08], [-0.12, 0.57, 0.25], [-0.05, 0.21, 0.51]]}, {"site": "H2", "mean": 0.51, "tensor": [[0.64, 0.13, -0.23], [0.11, 0.27, -0.01], [-0.34, -0.15, 0.63]]}, {"site": "H3", "mean": 0.15, "tensor": [[0.23, -0.05, -0.07], [-0.05, 0.11, 0.01], [-0.05, 0, 0.13]]}, {"site": "H4", "mean": 0.15, "tensor": [[0.15, 0.03, 0.1], [-0.04, 0.12, -0.03], [0.07, 0.03, 0.16]]}, {"site": "H5", "mean": 0.25, "tensor": [[0.37, 0.05, 0.09], [0.02, 0.15, -0.02], [0.11, -0.03, 0.22]]}, {"site": "Br", "mean": -1.16, "tensor": [[-1.02, -0.24, -0.11], [-0.2, -1.22, -0.28], [-0.02, -0.06, -1.25]]}]}, "ground_state": {"method": "r²SCAN+rVV10", "program": "dft", "energy_above_hull_meV_per_atom": 198, "magnetic_order": "antiferromagnetic"}, "notes_on_the_results": {"notes": ["Where the gap without exact exchange is narrow or closed, as it is here, HSE06's electronic permittivity can be far off."]}, "run_times": {"this_property": ["HSE06 single point (54 atoms, 16 k-points, spin-polarised): 79 s on 16 vCPUs (AMD EPYC).", "HSE06 DFPT permittivity and Born charges with their ground state (54 atoms, 16 k-points, further k-points of its own for the field's response, spin-polarised): 18 min on 32 vCPUs (Intel Xeon).", "Together these used 10 vCPU-hours."]}}